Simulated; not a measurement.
{"molecule": "ZnMe(SiMe3)", "what": "The cross section and rate for the ionisation of methyl(trimethylsilyl)zinc by electrons, with its polarisability, in the gas", "formula": "C4H12SiZn", "ligands": {"Me": "methyl", "SiMe3": "trimethylsilyl"}, "about": "Each species is calculated as one molecule in vacuum, in its lowest form found. Molecules are chosen to fill series, and some have never been made.", "series": ["The ions of MMe(SiMe3), in the gas", "The ions of Zn(SiMe3)X, in the gas", "The ions of ZnMeX, in the gas", "The ions of ZnMe₂₋ₙ(SiMe3)ₙ, in the gas"], "method": {"structure": "The lowest form found of the neutral, a singlet, from starts that the learned potential OrbMol-v2 proposed. It was relaxed in ωB97X-D3(BJ), in PySCF.", "cross_section": "The binary-encounter-Bethe (BEB) model of Kim and Rudd (Phys. Rev. A 50, 3954), a formula with no fitted constant, on the binding and kinetic energies of Hartree–Fock orbitals from PySCF 2.15.1. Those are in def2-TZVP. The level with the largest share (98%) of the orbital that ωB97X-D3(BJ)'s ion lacks is moved to ωB97M-V's vertical ionisation energy, as is any that lies above that, and the others keep Hartree–Fock's energies, which are often too deep. The rates depend strongly on those levels, so they're rougher than the peak. It's the total over all the ions that a collision gives, but leaves out excitation followed by autoionisation. Orbitals of like energies are listed together. Atoms beyond Ne have that basis uncontracted, and SBKJC core potentials, after Huo and Kim (Chem. Phys. Lett. 319, 576). Ionisation from those cores is left out.", "on_G₀W₀'s_levels": "The same sum, on ωB97X-D3(BJ)'s orbitals in that basis, with their binding energies from PySCF's G₀W₀ (density-fitted, by analytic continuation), and with no level moved. Each estimates a band of the photoelectron spectrum, without spin–orbit coupling, though beyond about 20 eV a real band often breaks up into satellites. Levels that DFT puts deeper than 40 eV only keep DFT's energies, and are marked so. A level's make-up is Löwdin's, in the free atoms' orbitals.", "dipole_and_polarisability": "ωB97M-V without its VV10 term, in PySCF, with all electrons in x2c-TZVPPall and diffuse functions. The polarisability is the electronic part alone, from the dipole in small static fields."}, "checks_against_measurements": ["On 13 measured peak cross sections of main-group molecules (etchants, CO2 and halides of Si, Ga, Ge and Sn), BEB on Hartree–Fock's levels is off by a mean of 1.54 Å² (20.6%), and it misses the limits that were set beforehand (20% in values, 50% in their differences, and 85% of those with the right sign). Its mean signed error is -9.8%, and its largest is 3.71 Å². Its differences between related molecules are 38% off, and 10 of the 11 that are clearly not zero have the right sign. On those 13, BEB on G₀W₀'s levels is off by 22.7%, and misses the limits too. On 7 more (alcohols, oxides of nitrogen and C2H2), which are too few to judge, the two are off by 12.5% and 20.6%, or 16.1% and 19.5% with a rough value for SiMe4.", "The rates, and the cross sections away from the peak, aren't checked.", "On 240 measured photoelectron bands up to 20 eV, of 50 small closed-shell molecules with no metal (matched in order), G₀W₀ is off by a mean of 0.24 eV (1.6%) and at most 1.0 eV, which passes the limit of 3% that was set beforehand. On 58 measured first bands of closed shells, many with heavy atoms, G₀W₀ is off by a mean of 0.15 eV (1.3%) and at most 0.5 eV, which passes the limit of 3% that was set beforehand. Radicals' aren't checked.", "On 16 measured polarisabilities (of hydrides, halides, three metallocenes and OsO4), ωB97M-V is off by a mean of 0.31 Å³ (3.6%), which passes the limit of 6% that was set beforehand, as do its trends. It had no case like this one, so this counts as unchecked."], "vertical_ionisation_energy_eV": {"ωB97M-V": 8.3, "PBE0-D3(BJ)": 8.06, "r²SCAN-D4": 7.99, "B2GP-PLYP-D3(BJ)": 8.19, "CCSD(T)": 8.32}, "Hartree–Fock_orbitals_[binding_eV,kinetic_eV,electrons]": [[8.7, 24.0, 2, "moved to the ionisation energy"], [11.4, 28.6, 6], [14.1, 27.5, 6], [14.5, 25.7, 4], [15.1, 23.9, 4], [15.4, 22.9, 2], [16.7, 23.8, 2], [21.0, 289.5, 6], [21.2, 302.4, 4], [24.4, 44.1, 2], [24.8, 33.0, 4], [26.0, 28.5, 2], [105.7, 151.2, 6], [158.0, 79.3, 2], [304.5, 435.9, 8]], "BEB_cross_section_Å²": {"10 eV": 0.425, "12 eV": 1.08, "15 eV": 2.81, "20 eV": 7.12, "30 eV": 13.0, "50 eV": 17.6, "70 eV": 18.4, "100 eV": 17.7, "200 eV": 14.0, "500 eV": 8.35, "1000 eV": 5.14}, "its_peak": {"eV": 70, "Å²": 18.4}, "BEB_rate_coefficient_for_Maxwellian_electrons_m³_per_s": {"kT = 2 eV": {"value": 6.3e-16, "with_the_methods'_highest_and_lowest_ionisation_energies": [6.2e-16, 7.3e-16]}, "kT = 3 eV": {"value": 4.4e-15, "with_the_methods'_highest_and_lowest_ionisation_energies": [4.4e-15, 4.8e-15]}, "kT = 5 eV": {"value": 2.6e-14, "with_the_methods'_highest_and_lowest_ionisation_energies": [2.6e-14, 2.8e-14]}, "kT = 10 eV": {"value": 1.3e-13, "with_the_methods'_highest_and_lowest_ionisation_energies": [1.3e-13, 1.3e-13]}}, "on_G₀W₀'s_levels": {"G₀W₀_levels_[binding_eV,kinetic_eV,electrons,make-up]": [[8.4, 26.0, 2, "39% C 2p, 36% Si 3p"], [10.7, 29.5, 4, "68% C 2p"], [10.9, 34.5, 2, "48% C 2p, 34% Zn 4s"], [13.3, 36.2, 4, "56% C 2p, 38% H 1s"], [13.6, 26.7, 6, "59% C 2p, 39% H 1s"], [14.3, 24.8, 6, "58% C 2p, 33% H 1s"], [15.2, 77.6, 2, "44% C 2p, 22% Si 3s"], [16.4, 218.1, 2, "72% Zn 3d"], [16.5, 298.1, 8, "98% Zn 3d"], [21.7, 35.0, 6, "52% C 2s, 39% H 1s"], [22.7, 28.5, 2, "49% C 2s, 33% H 1s"], [90.1, 150.6, 6, "100% Zn 3p", "DFT's"], [137.4, 78.8, 2, "99% Zn 3s", "DFT's"], [278.7, 435.5, 8, "99% C 1s", "DFT's"]], "BEB_cross_section_Å²": {"10 eV": 0.366, "12 eV": 1.22, "15 eV": 3.41, "20 eV": 8.09, "30 eV": 14.4, "50 eV": 19.2, "70 eV": 20.0, "100 eV": 19.3, "200 eV": 15.4, "500 eV": 9.24, "1000 eV": 5.71}, "its_peak": {"eV": 70, "Å²": 20.0}, "BEB_rate_coefficient_for_Maxwellian_electrons_m³_per_s": {"kT = 2 eV": 6.8e-16, "kT = 3 eV": 4.9e-15, "kT = 5 eV": 3e-14, "kT = 10 eV": 1.5e-13}, "agreement": "Its first level, at 8.41 eV, is 1% above ωB97M-V's vertical ionisation energy. Its peak is 9% above that on Hartree–Fock's levels, and its rate at kT = 3 eV is 12% above theirs."}, "in_ωB97M-V": {"dipole_moment_D": 0.4, "mean_polarisability_Å³": 16.3}, "atoms_in_ωB97X-D3(BJ)_Å": "Zn 0.000 0.000 0.000; C 1.422 1.337 -0.162; H 1.038 2.359 0.004; H 2.226 1.164 0.575; H 1.884 1.318 -1.164; C -1.435 -3.076 -0.966; Si -1.724 -1.620 0.198; C -3.410 -0.884 -0.220; C -1.822 -2.306 1.952; H -0.482 -3.585 -0.750; H -1.410 -2.753 -2.020; H -2.244 -3.819 -0.862; H -3.665 -0.050 0.454; H -4.199 -1.648 -0.123; H -3.439 -0.500 -1.252; H -2.627 -3.057 2.028; H -2.033 -1.512 2.686; H -0.879 -2.794 2.249", "run_times": ["ωB97X-D3(BJ) relaxations of a neutral species, with its vibrations, and its single points in four functionals and with spin–orbit coupling, and its ions at that structure, its Hartree–Fock orbitals and its dipole in small fields, in PySCF (18 atoms): 437 s on 8 vCPUs (AMD EPYC).", "ωB97X-D3(BJ) single points of a neutral and its cation, with the neutral's Hartree–Fock orbitals and G0W0 levels, in PySCF (18 atoms): 104 s on 8 vCPUs (AMD EPYC)."]}